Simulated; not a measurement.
{"formula": "PbSe", "space_group": "Cm", "property": "refractive index and optical absorption", "method": {"name": "r²SCAN+rVV10 by independent particles, moved to HSE06's gap, without excitons, local fields, phonons or spin–orbit coupling", "program": "dft", "known_error": "In our tests on 54 crystals with direct gaps over 1.2 eV, it missed the refractive index measured below the gap by 3% on average, while Abbe numbers were about a quarter too high, and absorption near the edge was often only half the measured."}, "notes": ["If p, d or f levels of Pb form a band edge, spin–orbit coupling mixes them, which can shrink the spread between polarisations.", "The onsets share the error of HSE06's gap. In our tests on 56 compounds of Tl, Pb or Bi, HSE06 without spin–orbit coupling missed the measured gap by 0.5 eV on average, and was usually too wide.", "Coordinates of k are in the reciprocal axes of the conventional cell.", "The remaining notes are on the crystal's structure and ground state.", "Without spin–orbit coupling, the gap in r²SCAN+rVV10 of a compound of Pb, Bi or Po can be far wider than the real one, as it is in PbTe and Bi₂Te₃.", "With spin–orbit coupling a gap in r²SCAN+rVV10 is usually too narrow, so it needn't be nearer the real one than the gap without."], "caution": "Some of these results are doubtful; see the notes after them.", "structure": {"cell": {"a": 11.742, "b": 4.222, "c": 8.009, "beta": 116.09}, "sites": [["Pb", "2a", 0, 0, 0], ["Pb", "2a", 0.1519, 0, 0.6566], ["Pb", "2a", 0.3314, 0, 0.2956], ["Se", "2a", 0.4095, 0, 0.7272], ["Se", "2a", 0.5954, 0, 0.3771], ["Se", "2a", 0.7672, 0, 0.02]], "relaxed_in": "r²SCAN+rVV10", "starting_structure": "a calculated one from the Alexandria database"}, "values": {"refractive_index_at_long_wavelengths": 3.47, "electronic_permittivity": 12.0, "refractive_index_at_589_nm": 4.51, "refractive_index_at_589_nm_by_polarisation": {"at 8° from a": 4.21, "along b": 4.47, "nearly perpendicular to the ab plane": 4.83}, "birefringence_at_long_wavelengths": 0.28, "birefringence_at_589_nm": 0.613, "abbe_number": null, "onset_of_direct_absorption_at_1_per_μm_eV": 1.53, "onset_above_band_gap_eV": 0.13, "onset_of_direct_absorption_at_10_per_μm_eV": 2.12, "direct_absorption_at_589_nm_per_μm": 9.1, "efficiency_of_an_ideal_solar_cell_0.5_μm_thick_by_direct_absorption_percent": 28.3}, "measured": ["Measured on PbSe (rocksalt, Fm-3m): electronic permittivity 23 (300 K).", "Measured on PbSe (NaCl type, Fm-3m): electronic permittivity 22.9 (300 K).", "Measured on PbSe (Fm-3m): electronic permittivity 22.9 (298 K).", "Measured on PbSe (NaCl-type, Fm-3m): refractive index 4.54 (at 6000 nm).", "Measured on PbSe (Fm-3m): refractive index 4.6 (at 3000 nm).", "Measured on PbSe (Fm-3m): refractive index 4.74 (at 10420 nm).", "Measured on PbSe (rock salt, Fm-3m): refractive index 4.8 (300 K).", "Measured on PbSe (Fm-3m): refractive index 4.65 (at 1240 nm)."], "ground_state": {"method": "r²SCAN+rVV10", "program": "dft", "energy_above_hull_meV_per_atom": 77, "magnetic_order": "none"}, "notes_on_the_results": {"notes": ["Every transition is moved up by 0.17 eV, which makes the least direct gap 1.44 eV, as in HSE06. The band gap in HSE06 is 1.40 eV, and without phonons nothing is absorbed between the two.", "The transition across r²SCAN+rVV10's least direct gap, at the zone-boundary point k = (1, 0, 0), is allowed: its Kane energy 2|p|²/m is 2.10 eV, as a mean over polarisations.", "Some polarisation reaches 1 per μm at 1.48 eV, and at 1.71 eV all of them do, a spread of 0.23 eV. The first polarisation lies at 9° from c and the last along b, 90° apart.", "Up to 8 eV, the mean ε₂, smoothed by 0.1 eV, has a peak of 22 at 3.5 eV.", "Light of 589 nm lies above the direct gap, so the index there is the real part of a complex one, which we haven't tested and which can change fast with the wavelength. The mean index rises by 0.5207 from 656 to 486 nm, for an Abbe number of 6.8, which doesn't count, since the crystal absorbs at or near those wavelengths.", "Sunlight (AM1.5G) offers 33.0 mA/cm² above the band gap of 1.40 eV, of which a film 500 nm thick on a mirror, with no reflection at its front, absorbs 28.0. With only the radiative loss of a perfect absorber with that gap, a film's efficiency would be 28.3%.", "Spin–orbit coupling, which is left out, narrows the least direct gap by 0.48 eV, and may move the onsets by as much. The absorption at 589 nm could then be much stronger. A solar cell's efficiency could be far from this one.", "The remaining notes are on the crystal's structure and ground state.", "The crystal lies 77 meV per atom above another structure of this formula, a measured one (COD 9011360) in space group Fm-3m."]}, "run_times": {"this_property": ["HSE06 single point with band energies (6 atoms, 108 k-points, bands at 10 k-points): 32 s on 16 vCPUs (AMD EPYC).", "r²SCAN+rVV10 single point with independent-particle optics (6 atoms, 108 k-points, 77 bands, k·p interpolation between the k-points): 41 s on 4 vCPUs (AMD EPYC).", "r²SCAN+rVV10 single point with independent-particle optics (6 atoms, 108 k-points, 1 k-point for the optics, 11 empty bands): 36 s on 4 vCPUs (AMD EPYC).", "Together these used 14 vCPU-minutes."]}}